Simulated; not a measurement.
{"material": "amorphous Sb₃₆Se₆₄", "family": "infrared chalcogenide glasses", "design": {"base": "Se", "second": "Sb", "second_percent": 36, "third": null, "third_percent": 0, "fourth": null, "fourth_percent": 0}, "nominal_atomic_percent": {"Sb": 36.0, "Se": 64.0}, "method": "A learned potential (a NEP) made 4 melts of about 100 atoms at 1400 K. The DFT code then cooled them on r²SCAN+rVV10's own forces, from 1200 to 300 K at 14 K/ps under 0.3 GPa, at Γ, with large-core PAW datasets, a cutoff of 300 eV, a smearing of 0.15 eV, steps of 10 fs and a loose convergence of the electrons. It then relaxed the atoms and the volume at 0 K, with its usual datasets. The load was chosen to bring six trial glasses near their measured densities when a learned potential cooled them. So fast a quench leaves more disorder than a real glass has, and the composition may really crystallise or unmix. The DFT code calculated the cells in r²SCAN+rVV10 at Γ, without spin. A cell counts as relaxed if no force is over 0.15 eV/Å. A learned potential proposes how the ions follow a strain or a field, and directions in which it slides are pinned. That can leave one cell's modulus a fifth too high. The moduli are Voigt's averages, an upper bound. Neighbours are counted within 0.4 Å of the sum of their covalent radii but not across four-membered rings, and their means are over the atoms. The mean bond length averages each kind of bond's median. The formation energy is from the elements' crystals, in the same build and at the same cutoff but on their own k-meshes, with no correction. The electrons' responses are plain r²SCAN's. ε∞ and the Born charges are by perturbation theory, on a shifted 2×2×2 mesh. The spectrum is the DFT code's, of independent electrons on a 2×2×2 mesh, with the empty bands raised by HSE06's shift. Tauc's line is fitted where α is 100,000 to 400,000 per cm. The index is at 1550 nm, from that spectrum alone. The index leaves out the defects' absorption, below the Tauc gap or under 0.25 eV in r²SCAN. From that cut up to the foot of the range of Tauc's fit, or to 0.2 eV above the cut if that is higher, ε₂ is capped by a curve of Tauc's form, (1 − cut/E)², which is scaled to meet the spectrum there, so that ε₂ falls to zero with no step. That shape is a choice. The index's standard error holds the cut and the cap still. A nearly gapless cell's index can be a fifth from the others'. In plain r²SCAN the mean gap of the cells is 1.28 eV at Γ, but 1.19 eV on the spectrum's mesh, so a gap at Γ can overstate a cell's band gap.", "check_against_measurements": "None of these values has been checked against measurements.", "density_g_per_cm3": {"mean": 4.999, "standard_error": 0.02, "cells": 4}, "youngs_modulus_gpa": null, "refractive_index": {"mean": 3.067, "standard_error": 0.038, "cells": 4}, "static_dielectric_constant": {"mean": 20.784, "standard_error": 1.922, "cells": 4}, "tauc_gap_ev": {"mean": 1.489, "standard_error": 0.046, "cells": 4}, "mean_coordination": {"mean": 2.435, "standard_error": 0.022, "cells": 4}, "mean_bond_length_angstrom": {"mean": 2.601, "standard_error": 0.002, "cells": 4}, "formation_energy_ev_per_atom": {"mean": -0.155, "standard_error": 0.004, "cells": 4}, "reuss_lower_bound_on_youngs_modulus_gpa": null, "neighbours": {"Sb": {"Sb": {"number": 0.028, "median_distance_angstrom": 2.879}, "Se": {"number": 3.062, "median_distance_angstrom": 2.623}}, "Se": {"Sb": {"number": 1.723, "median_distance_angstrom": 2.623}, "Se": {"number": 0.344, "median_distance_angstrom": 2.369}}}, "spectrum": {"note": "Near and below the gap it includes the defect states that so fast a quench leaves. There one cell's transition can dominate, and so coarse a mesh can exaggerate it.", "photon_energy_ev": [0.5, 1.0, 1.5, 2.0, 2.5, 3.0, 3.5, 4.0, 4.5], "epsilon_2": [0.0, 0.0, 0.093, 2.822, 7.446, 10.806, 12.595, 12.611, 11.571]}, "each_cells_hse06_gap_between_levels_at_gamma_ev": [1.641, 1.658, 1.607, 1.831], "hse06_shift_of_the_spectrum_ev": 0.414, "each_cells_refractive_index": [3.123, 3.002, 3.143, 2.999], "notes_on_the_results": {"why_null": "Values of youngs_modulus_gpa and reuss_lower_bound_on_youngs_modulus_gpa that aren't known to be sound are left out.", "remarks": ["HSE06's highest filled and lowest empty levels at Γ may be a defect's.", "HSE06's shift is how much further apart it puts the six levels on each side of the gap, on average, than r²SCAN does.", "Tauc's line is fitted to the cells' mean r²SCAN spectrum of independent electrons, raised by HSE06's shift, where α is 100,000 to 400,000 cm⁻¹.", "The cells that have a spectrum have a mean density of 4.999 g/cm³.", "The index depends on the place and the shape of its cut. With a linear ramp from 0.2 eV below the cut to 0.2 eV above it, in place of the cap, it would be 3.068."]}, "run_times": ["melt and quench on a learned NEP in LAMMPS, and an anneal on PET-MAD-S 1.6, of which only 4 hot melts are used here, 6 runs (100 atoms): 905 to 1,521 s each on 4 vCPUs (AMD EPYC).", "r²SCAN+rVV10 dynamics in the DFT code, for one of a quench's four stages, 16 runs (100 atoms): 179 to 286 s each on one H100.", "r²SCAN+rVV10 relaxation, 4 runs (100 atoms): 198 to 259 s each on 8 vCPUs (Intel Xeon).", "r²SCAN optical spectrum and HSE06 levels in the DFT code, 4 runs (100 atoms): 306 to 359 s each on 16 vCPUs (Intel Xeon).", "r²SCAN+rVV10 elastic constants in the DFT code, with the ions' moves proposed by the learned potential PET-MAD-S 1.6, 4 runs (100 atoms): 177 to 459 s each on 16 vCPUs (AMD EPYC, Intel Xeon).", "r²SCAN response to a field in the DFT code, 4 runs (100 atoms): 21 to 33 s each on one H100.", "r²SCAN+rVV10 force constants in the DFT code, along moves proposed by the learned potential PET-MAD-S 1.6, 4 runs (100 atoms): 114 to 183 s each on 16 vCPUs (AMD EPYC)."]}